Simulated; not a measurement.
{"formula": "K2AcNpSe4", "space_group": "P2/m", "property": "band gap", "method": {"name": "HSE06, without phonons or spin–orbit coupling", "program": "dft", "known_error": "We have no test on such magnets, and in our tests on four magnetic dioxides of actinides HSE06 missed the measured gap by 0.3 eV on average."}, "notes": ["Whether the gap is direct is judged in the zone of the magnetic cell, which is twice as large as the crystal's primitive cell and folds its bands.", "Spin–orbit coupling, which is left out, splits a partly filled f shell, and may change this gap markedly.", "The remaining notes are on the crystal's structure and ground state.", "A partly filled 5f shell has several states in r²SCAN, and a calculation can end in one that is up to 0.1 eV per atom above the lowest, with another gap and another ranking of the magnetic orders.", "The ground state's moments on neptunium are the spins alone, without the orbital moments that spin–orbit coupling brings. The real moments on neptunium, and their order, may be quite different, or they may vanish.", "r²SCAN puts the filled 5f levels of neptunium too high and the empty ones too low, so the real gap may be much wider than r²SCAN's.", "r²SCAN+rVV10 can choose the wrong magnetic order, or give one to a crystal that really has none."], "caution": "Some of these results are doubtful; see the notes after them.", "structure": {"cell": {"a": 7.687, "b": 4.434, "c": 7.969, "beta": 108.7}, "sites": [["K", "1a", 0, 0, 0], ["K", "1e", 0.5, 0.5, 0], ["Ac", "1f", 0, 0.5, 0.5], ["Np", "1g", 0.5, 0, 0.5], ["Se", "2m", 0.2515, 0, 0.7202], ["Se", "2n", 0.273, 0.5, 0.2866]], "relaxed_in": "r²SCAN+rVV10", "starting_structure": "a calculated one from the Alexandria database"}, "values": {"band_gap_eV": 2.07, "gap_type": "indirect, but nearly direct", "least_direct_gap_eV": 2.09, "band_gap_with_spin_orbit_eV": null}, "ground_state": {"method": "r²SCAN+rVV10", "program": "dft", "energy_above_hull_meV_per_atom": 9, "band_gap_eV": 1.13, "band_gap_with_spin_orbit_eV": 1.03, "magnetic_order": "antiferromagnetic", "kind_of_order_is_decided_in_this_method": false}, "notes_on_the_results": {"notes": ["HSE06's state is the lower of two that were found with the d or f orbitals filled differently, by 5 meV per atom.", "HSE06 with spin–orbit coupling isn't set up here for magnets. The change that the coupling makes in r²SCAN+rVV10 would leave a gap of 1.96 eV, but what it does to this partly filled shell there needn't hold in HSE06.", "The remaining notes are on the crystal's structure and ground state.", "The magnetic order is undecided, since the lowest states are too close to rank with confidence.", "The gap depends on the order: in r²SCAN+rVV10 and on the same k-points, another state, with a net moment of 4.0 μB per formula unit, has a gap that is 0.16 eV narrower."]}, "run_times": {"this_property": ["HSE06 single point with band energies, 2 runs (16 atoms, 8 k-points, bands at 2 k-points, spin-polarised): 8.9 to 13 min each on 32 vCPUs (Intel Xeon).", "PBEsol+U single point, 2 runs (16 atoms, 6 k-points, spin-polarised): 45 to 88 s each on 4 vCPUs (Intel Xeon).", "PBEsol+U search for the lowest filling of the orbitals (16 atoms, 6 k-points, spin-polarised, light settings): 3.7 min on 4 vCPUs (Intel Xeon).", "Together these used 12 vCPU-hours."]}}